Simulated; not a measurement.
{"formula": "SrCa2Ag", "space_group": "P4mm", "property": "Bader charges", "method": {"name": "r²SCAN, with Bader's analysis of the density", "program": "our DFT code", "known_error": "In our tests on over 100 crystals, our DFT code's and VASP's mean charges of an element differed by 0.01 e in the median, and by about 0.3 e at most, in perchlorates, where our DFT code's match a calculation with all the electrons."}, "notes": ["Sites are numbered by element in the order of the structure's list, and are given only where an element's atoms differ by 0.05 e or more.", "A Bader charge is not an oxidation state: in a salt it's usually smaller, and in an alloy it also counts how the atoms share the space.", "Our own script averages the atoms' charges, and gives any maximum of the density on a bond between two like atoms of a non-metal or metalloid to those atoms.", "Electrons between the atoms, as in an electride, count as an atom's unless the density has a maximum there."], "structure": {"cell": {"a": 3.855, "c": 9.79}, "sites": [["Sr", "1a", 0, 0, 0], ["Ca", "1a", 0, 0, 0.376], ["Ca", "1b", 0.5, 0.5, 0.6732], ["Ag", "1b", 0.5, 0.5, 0.2054]], "relaxed_in": "r²SCAN", "starting_structure": "a calculated one from the Alexandria database"}, "values": {"mean_charges_e": {"Sr": 1.09, "Ca": 0.35, "Ag": -1.8}, "charges_of_unlike_sites_e": {"Ca1": 0.8, "Ca2": -0.09}, "mean_basin_volumes_Å3": {"Sr": 26.6, "Ca": 36.9, "Ag": 45.2}}, "ground_state": {"method": "r²SCAN", "program": "our DFT code", "energy_above_hull_meV_per_atom": 53, "magnetic_order": "none"}, "notes_on_the_results": {"notes": ["The remaining notes are on the crystal's structure and ground state.", "Another structure of this formula, one from Alexandria in space group Cmcm, lies 36 meV per atom below the crystal."]}, "run_times": {"this_property": ["Our DFT code, r²SCAN single point with Bader charges (4 atoms, 1,440 k-points): 53 s on 4 vCPUs (Intel Xeon)."]}}